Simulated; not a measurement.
{"subject": "Segregation of C in place of Si to the coincidence interface of Si-terminated CoSi2(111) with Ru(0001)", "series": ["Guests in place of Si at the coincidence interface of Si-terminated CoSi2(111) with Ru(0001), in which the guest changes", "C in place of Si at the interfaces of CoSi2 (fluorite), in which the other material or the faces that meet changes"], "method": "Plane-wave PAW r²SCAN, at a cutoff of 510 eV, with no spin–orbit coupling, zero-point energy or entropy. The periodic cell has 157 sites and one guest for every 0.86 nm² of the interface, 9.9 Å from its images. Its size is fixed, and its second interface, whose atoms are held, is 15.3 Å away across the CoSi2. The learned potential PET-MAD proposed forms at the interface from 48 starts. r²SCAN relaxed 6 of those forms, mostly the likeliest to be lowest. The perfect crystal, in a cell of 96 sites, was searched likewise. Throughout, the perfect crystal included, the guest replaces one Si atom. It may prefer another sort of site, which isn't compared here. A guest beside a vacancy wasn't tried, and a large one may lie lower there. Nor was it tried on the sites of the Ru or inside that, where it may lie lower. Relaxations ran to 0.015 eV/Å, looser than the program's default, on 4 k-points with a Gaussian smearing of 0.25 eV. Each energy is a single point on 27 k-points, at a smearing of 0.15 eV, with a search for lower electronic states, extrapolated to no smearing. In those the program solves a few k-points and interpolates to the rest, which isn't its default, and the search's trials take a coarser mesh. The other cells' meshes are about as dense. The other methods are such single points on r²SCAN's lowest structures, scaled to their own volume of CoSi2: PBEsol (390 eV, lengths × 0.9993) and RPBE (390 eV, lengths × 1.0144). Neighbours are an element's atoms up to 1.25 times as far as its nearest. A segregation energy is a form's energy less that of the guest's lowest form in the perfect crystal, so a negative one means that the interface binds it. Whether the guest would dissolve or precipitate isn't tested.", "known_errors": "In our tests on 6 cases at interfaces, twice the area moved the lowest segregation energy by 0.04 eV on average (8% of the mean size, and at most 0.11 eV), and the change in the work of separation by 0.07 eV on average (8% of the mean size, and at most 0.18 eV). Harder searches on other potentials found a form over 0.05 eV lower, in the bulk or at the interface, in none of 20 random cases, and on the faces in 4 of 20. None of those tests had a compound wire or SiO2. ", "lab_check": "Too few measurements could be compared to pass or fail our segregation energies at interfaces. Against the only one, a loosely measured enthalpy at Al's interface with Al₂O₃, r²SCAN bound the guest too weakly, by 57% of the measured size.", "clean_interface": {"method": "r²SCAN", "surface_cells_of_wire_and_partner": [7, 13], "angle_between_their_shortest_lattice_vectors_deg": 5.2, "wire_strain_percent": 0, "partner_principal_strains_percent": [2.0, 2.0], "wire_thickness_A": 15.3, "partner_thickness_A": 8.5, "wire_atoms_in_a_full_layer": 21, "wire_atoms_added_at_the_interface": 0, "wires_outer_layers": [{"atoms": 21, "spacing_from_the_partners_first_layer_A": 2.6}], "pairs_across_the_interface": {"Co-Ru": {"shortest_A": 2.7, "within_3.26_A": {"pairs_per_nm2": 17.5, "mean_A": 2.77}}, "Si-Ru": {"shortest_A": 2.28, "within_3.08_A": {"pairs_per_nm2": 29.2, "mean_A": 2.61}}}, "a_layer_of_the_wire": "It has 3 planes, over which its values are means. The outermost plane is 1.89 Å from the partner's first layer.", "work_of_separation_J_m2": 3.85, "work_of_parting_one_layer_within_the_wire_J_m2": 3.13, "found_by": "learned potentials' searches over translations and the number of the wire's formula units, with the lowest forms relaxed in r²SCAN. The orientation and termination were chosen, and the interface was kept sharp."}, "in_the_perfect_crystal": [{"form": "in place of Si", "r²SCAN": {"site_without_the_guest": {"neighbours": "4 Co at a mean 2.30 Å and 6 Si at a mean 2.66 Å", "Voronoi_volume_A3": 13.5}, "guest_off_that_site_A": 0.5, "guest_to_neighbours_A": {"Co": [1.9, 1.95, 1.96, 1.96], "Si": [2.38, 2.38, 2.39]}, "guest_Voronoi_volume_A3": 10.0, "largest_move_of_the_host_A": 0.6, "guest_Bader_charge_e": -0.94}}], "at_the_interface": [{"form": "in place of Si, 0.3 Å from the plane", "such_places_per_nm2": 3.5, "r²SCAN": {"site_without_the_guest": {"neighbours": "3 Co at a mean 2.28 Å, 3 Ru at a mean 2.62 Å and 3 Si at a mean 2.63 Å", "Voronoi_volume_A3": 13.1}, "guest_off_that_site_A": 1.01, "guest_to_neighbours_A": {"Co": [1.92, 2.15], "Ru": [1.95, 2.02, 2.09], "Si": [2.48, 2.91, 2.99]}, "guest_Voronoi_volume_A3": 9.8, "largest_move_of_the_host_A": 0.48, "guest_Bader_charge_e": -0.85, "segregation_energy_eV": -1.28}}, {"form": "in place of Si, 0.9 Å from the plane", "such_places_per_nm2": 1.17, "r²SCAN": {"site_without_the_guest": {"neighbours": "3 Co at a mean 2.29 Å, 3 Ru at a mean 2.46 Å and 3 Si at a mean 2.72 Å", "Voronoi_volume_A3": 13.1}, "guest_off_that_site_A": 0.46, "guest_to_neighbours_A": {"Ru": [2.07, 2.07, 2.07], "Co": [2.14, 2.15, 2.15]}, "guest_Voronoi_volume_A3": 10.2, "largest_move_of_the_host_A": 0.41, "guest_Bader_charge_e": -0.85, "segregation_energy_eV": -1.0}}, {"form": "in place of Si, 2.5 Å from the plane", "such_places_per_nm2": 3.5, "r²SCAN": {"site_without_the_guest": {"neighbours": "4 Co at a mean 2.32 Å and 6 Si at a mean 2.60 Å", "Voronoi_volume_A3": 13.0}, "guest_off_that_site_A": 0.53, "guest_to_neighbours_A": {"Co": [1.97, 2.02, 2.02, 2.05], "Si": [2.13, 2.24, 2.27]}, "guest_Voronoi_volume_A3": 9.7, "largest_move_of_the_host_A": 0.57, "guest_Bader_charge_e": -1.27, "segregation_energy_eV": -0.9}}, {"form": "in place of Si, 0.5 Å from the plane (the tightest site)", "such_places_per_nm2": 3.5, "r²SCAN": {"site_without_the_guest": {"neighbours": "3 Co at a mean 2.27 Å, 3 Ru at a mean 2.51 Å and 3 Si at a mean 2.64 Å", "Voronoi_volume_A3": 12.4}, "guest_off_that_site_A": 0.74, "guest_to_neighbours_A": {"Co": [1.9, 1.98, 2.04], "Ru": [2.03, 2.04, 2.13]}, "guest_Voronoi_volume_A3": 8.2, "largest_move_of_the_host_A": 1.05, "guest_Bader_charge_e": -0.94, "segregation_energy_eV": -0.63}}, {"form": "in place of Si, 2.4 Å from the plane", "such_places_per_nm2": 1.17, "r²SCAN": {"site_without_the_guest": {"neighbours": "4 Co at a mean 2.30 Å, 6 Si at a mean 2.69 Å and 1 Ru at a mean 2.79 Å", "Voronoi_volume_A3": 13.0}, "guest_off_that_site_A": 0.38, "guest_to_neighbours_A": {"Co": [1.9, 2.0, 2.0, 2.01], "Si": [2.41, 2.41, 2.41]}, "guest_Voronoi_volume_A3": 10.4, "largest_move_of_the_host_A": 0.55, "guest_Bader_charge_e": -0.91, "segregation_energy_eV": 0.05}}, {"form": "in place of Si, 2.4 Å from the plane (the roomiest site)", "such_places_per_nm2": 3.5, "r²SCAN": {"site_without_the_guest": {"neighbours": "4 Co at a mean 2.34 Å and 6 Si at a mean 2.66 Å", "Voronoi_volume_A3": 13.6}, "guest_off_that_site_A": 0.52, "guest_to_neighbours_A": {"Co": [1.86, 1.91, 1.95, 2.03], "Si": [2.14, 2.58]}, "guest_Voronoi_volume_A3": 9.8, "largest_move_of_the_host_A": 0.94, "guest_Bader_charge_e": -1.02, "segregation_energy_eV": 0.22}}], "lowest_form": {"segregation_energy_eV": {"r²SCAN": -1.28, "PBEsol": -1.18, "RPBE": -1.15}, "agreement": "The methods agree on the sign. In r²SCAN, PBEsol and RPBE the interface binds the guest. They span 0.13 eV, or 10% of the largest."}, "cohesion": {"method": "The cell is parted between its two materials by 13 Å of vacuum, with a dipole correction, and relaxed. The change in the work of separation is the guest's energy on the faces less that in its lowest form at the interface (Rice and Wang's measure), so a positive one strengthens it and a negative one embrittles it. This is ideal brittle parting, with no plasticity, and it matters only as far as the guest gathers there. r²SCAN relaxed 7 of the potential's forms on the faces. The two materials stay joined at the cell's second interface.", "lab_check": "This sort missed its lab check, of the sign of a guest's effect on adhesion. With the guest in the lowest form that counted on either face, r²SCAN (in some cases r²SCAN+rVV10) had the right sign in 12 of 13 cases where it lowers a measured adhesion, and in 6 of 11 where it raises one (3 of 11 before we found values on oxides' faces unsound, and stopped counting them). With the guest kept on the wire's face those were 9 of 13 and 9 of 11. Most of the measurements are loose, and a bare face can be far more reactive than a real one.", "with_the_guest_on_the_face_of_the_wire": {"form": "in place of Si, 0.4 Å beneath the outermost plane of the face of CoSi2, though open to the vacuum", "r²SCAN": {"site_without_the_guest": {"neighbours": "3 Co at a mean 2.27 Å and 3 Si at a mean 2.59 Å"}, "guest_off_that_site_A": 0.57, "guest_to_neighbours_A": {"Co": [1.86, 1.91, 1.94], "Si": [2.21, 2.22]}, "largest_move_of_the_host_A": 0.57, "guest_Bader_charge_e": -1.03, "change_in_work_function_eV": -0.03, "segregation_energy_eV": -0.86}, "change_in_work_of_separation_eV_per_guest": {"r²SCAN": 0.42, "PBEsol": 0.45, "RPBE": 0.34}, "at_this_coverage": {"r²SCAN": {"J_m2": 0.08, "percent_of_the_clean_work": 2.0}}, "agreement": "The methods agree on the sign. In r²SCAN, PBEsol and RPBE it raises the work of this parting, which isn't the easiest. They span 0.11 eV, or 24% of the largest."}, "with_the_guest_on_the_face_of_the_other_material": {"form": "0.9 Å beyond the outermost plane of the face of Ru, with one Si site left empty on the other face", "r²SCAN": {"site_without_the_guest": {"neighbours": "3 Co at a mean 2.27 Å and 3 Si at a mean 2.59 Å"}, "guest_to_neighbours_A": {"Ru": [1.91, 1.92, 1.92]}, "largest_move_of_the_host_A": 0.13, "guest_Bader_charge_e": -0.69, "change_in_work_function_eV": 0.18, "segregation_energy_eV": -1.87}, "change_in_work_of_separation_eV_per_guest": {"r²SCAN": -0.59, "PBEsol": -0.43, "RPBE": -0.72}, "at_this_coverage": {"r²SCAN": {"J_m2": -0.11, "percent_of_the_clean_work": -2.9}}, "agreement": "The methods agree on the sign. In r²SCAN, PBEsol and RPBE it lowers the work of separation of the interface. They span 0.29 eV, or 40% of the largest."}, "notes_on_the_results": {"doubts": ["The clean CoSi2 parts more easily within itself, so this isn't where the joint would break, and its own atoms may also gain by staying on the other face."]}}, "structure": {"about": "The lowest form at the interface, relaxed in r²SCAN, in Å, from the guest outwards. The interface is normal to z.", "cell": [[9.396, 3.255, 0.0], [-7.517, 6.51, 0.0], [5.638, -1.085, 23.791]], "atoms": "C 0.00 0.00 0.00; Co 0.84 -1.22 -1.23; Ru 1.33 0.84 1.15; Ru -1.47 0.58 1.25; Ru 0.14 -1.70 1.20; Co -0.84 1.67 -1.07; Si -1.04 -0.41 -2.21; Si -1.10 -2.61 -0.68; Si -2.86 0.51 -0.69; Ru -0.33 2.99 1.34; Ru -0.02 -0.16 3.36; Co 2.75 1.76 -1.06; Ru 2.95 -1.44 1.27; Si 2.79 -0.36 -2.11; Ru -2.69 -1.95 1.14; Co -2.90 -1.54 -1.55; Si 0.92 2.83 -2.11; Si 2.59 -2.60 -0.70; Si 0.86 -1.44 -3.62; Si -0.98 1.74 -3.55; Si -0.86 4.05 -0.66; Ru 1.10 2.33 3.36; Ru 2.43 3.20 1.37; Ru -3.07 2.83 0.80; Si 0.88 -3.55 -2.17; Ru 2.71 0.10 3.35; Ru 3.94 1.12 1.37; Ru -1.65 2.14 3.37; Ru -2.76 -0.38 3.30; Ru 1.59 -2.38 3.29; Ru -1.19 -2.64 3.28; Si -2.79 2.76 -2.04; Ru -4.25 0.35 1.26; Ru 1.74 -4.00 1.24; Ru -1.03 -4.29 1.14; Co -1.03 -0.40 -4.45; Si 2.72 1.76 -3.56; Si 4.83 0.57 -0.66; Co 4.59 -1.62 -1.17; Si -2.93 -1.51 -3.78; Co -0.99 -4.67 -1.57; Co -4.71 1.74 -1.17; Co 2.75 -0.40 -4.38; Si -4.84 -0.44 -2.11; Co 0.86 2.80 -4.41; Si 0.86 0.66 -5.22; Ru 1.28 0.75 5.35; Ru -1.45 0.54 5.47; Ru 0.11 -1.75 5.43; Ru -4.31 1.93 3.31; Co 0.88 -3.63 -4.41; Ru 3.93 2.69 3.38; Ru 5.60 -1.20 1.25; Ru 0.40 -4.83 3.31; Ru 4.36 -2.16 3.33; Co -2.88 2.80 -4.32; Si -1.04 -2.58 -5.22; Si -2.94 0.67 -5.19; Si 4.59 -1.54 -3.58; Si -4.79 1.75 -3.57; Ru -0.34 3.04 5.44; Ru -2.56 -1.97 5.43; Ru 2.93 -1.49 5.43; Si 2.77 -2.58 -5.16; Ru 5.53 0.37 3.32; Co -2.97 -3.70 -4.49; Co -4.84 -0.40 -4.40; Si -1.04 3.88 -5.20; Ru 2.43 3.35 5.33; Ru 4.08 1.04 5.33; Si -6.72 0.87 -0.70; Si -1.06 -0.42 -6.75; Ru -4.17 0.35 5.42; Si 6.46 -0.46 -2.25; Ru 1.73 -3.96 5.46; Si 4.57 0.69 -5.23; Si 2.69 -0.43 -6.72; Si 0.81 2.82 -6.73; Ru 0.08 -0.18 7.47; Co 0.81 0.66 -7.52; Ru 1.24 2.32 7.36; Si -2.94 2.82 -6.67; Ru 2.78 0.23 7.36; Ru 5.64 -1.20 5.46; Ru 4.47 -3.70 5.50; Co -1.07 -2.60 -7.50; Ru 1.59 -2.31 7.51; Ru -2.79 -0.40 7.51; Ru 7.08 -1.86 3.32; Ru -1.51 2.11 7.62; Co -2.95 0.67 -7.48; Si -2.97 -3.68 -6.78; Si -4.83 -0.42 -6.72; Co 2.71 -2.61 -7.46; Si 0.82 -1.52 -8.23; Si -6.69 0.69 -5.20; Co -1.09 3.90 -7.50; Si -1.08 1.74 -8.29; Ru -1.15 -2.62 8.08; Ru 3.82 2.60 7.36; Si -2.96 -1.51 -8.24; Si 2.68 1.75 -8.31; Ru -4.39 1.85 7.62; Ru 4.34 -2.05 7.62; Ru 5.52 0.47 7.47; Co -4.85 -2.59 -7.53; Si -1.25 -0.26 9.41; Si -8.56 1.75 -3.79; Si 4.55 -1.52 -8.30; Si -4.83 1.74 -8.29; Si 2.66 -0.67 9.44; Si 0.76 0.68 -9.82; Si 0.52 2.88 9.44; Si -6.70 2.83 -6.72; Ru 8.37 -0.91 5.43; Co 0.63 -1.51 9.90; Co -6.71 0.66 -7.51; Si 0.95 -3.71 9.41; Si -1.11 -2.61 -9.79; Co 2.61 1.72 9.74; Si -2.97 0.67 -9.78; Co -1.18 1.77 10.31; Ru 7.15 -1.89 7.51; Si -1.14 3.90 -9.79; Co 0.81 -1.50 -10.53; Co -1.13 1.77 -10.63; Si 0.76 0.65 10.86; Si 4.66 2.95 9.44; Co -3.04 -1.50 -10.53; Si 4.49 -3.70 9.43; Si -1.15 -2.62 10.88; Si -4.90 -2.63 -9.82; Si -1.12 -0.44 -11.25; Si 6.26 -0.63 9.41; Co 4.46 -1.59 10.31; Si -2.99 0.59 11.01; Si -4.86 3.87 -9.77; Si 2.56 -2.63 11.01; Co 4.49 -1.56 -10.64; Co 2.68 -4.79 10.31; Si 2.66 -0.43 -11.44; Si 4.47 0.65 10.86; Si 0.76 2.79 -11.44; Co -4.83 1.72 -10.63; Si 2.61 3.86 10.86; Co 6.40 1.62 9.90; Si -6.71 0.63 -9.81; Si -8.60 1.74 -8.24; Si -3.00 2.81 -11.48; Si -2.99 -3.70 -11.25; Ru 9.76 -1.65 7.47; Si -4.90 -0.43 -11.44; Co -6.76 -1.52 -10.65; Si 6.39 -2.57 11.01; Co 8.33 -1.46 9.90; Si -6.75 2.82 -11.25; Co -8.63 1.68 -10.53"}, "run_times": ["relaxations with the learned potential PET-MAD, which propose the guest's sites, 3 runs (96 to 157 atoms): 161 to 712 s each on 16 vCPUs (AMD EPYC, Intel Xeon).", "r²SCAN relaxation, 19 runs (96 to 157 atoms): 70 to 2,208 s each on 8 vCPUs (AMD EPYC, Intel Xeon).", "r²SCAN single point, with a search for lower electronic states, in the DFT code, 2 runs (96 atoms): 477 to 619 s each on 8 vCPUs (AMD EPYC).", "PBEsol stresses of the perfect crystal, for its lattice, in the DFT code (3 atoms): 6 s on 16 vCPUs (AMD EPYC).", "PBEsol single point, with a search for lower electronic states, in the DFT code, 2 runs (96 atoms): 176 to 305 s each on 8 vCPUs (AMD EPYC, Intel Xeon).", "RPBE stresses of the perfect crystal, for its lattice, in the DFT code (3 atoms): 6 s on 16 vCPUs (AMD EPYC).", "RPBE single point, with a search for lower electronic states, in the DFT code, 2 runs (96 atoms): 157 to 163 s each on 8 vCPUs (AMD EPYC).", "r²SCAN single point, with a search for lower electronic states, in the DFT code, 8 runs (157 atoms): 1,022 to 2,521 s each on 16 vCPUs (AMD EPYC, Intel Xeon).", "PBEsol single point, with a search for lower electronic states, in the DFT code, 3 runs (157 atoms): 27 to 46 s each on one H100.", "PBEsol single point, with a search for lower electronic states, in the DFT code (157 atoms): 26 s on one H200.", "RPBE single point, with a search for lower electronic states, in the DFT code, 3 runs (157 atoms): 28 to 38 s each on one H100.", "RPBE single point, with a search for lower electronic states, in the DFT code (157 atoms): 28 s on one H200.", "r²SCAN relaxation (157 atoms): 15 s on one H200.", "r²SCAN relaxation, 13 runs (157 atoms): 15 to 29 s each on one H100.", "r²SCAN single point, with a search for lower electronic states, in the DFT code, 2 runs (157 atoms): 77 to 84 s each on one H100.", "PBEsol single point, with a search for lower electronic states, in the DFT code (157 atoms): 888 s on 16 vCPUs (Intel Xeon).", "RPBE single point, with a search for lower electronic states, in the DFT code (157 atoms): 1,054 s on 16 vCPUs (Intel Xeon)."]}